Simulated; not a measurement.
{"formula": "Ba4HfN4", "space_group": "P-1", "property": "band gap under pressure", "method": {"name": "r²SCAN, from cells of slightly less and more volume with the shape and atoms relaxed, at 0 K", "program": "dft", "known_error": "In our tests of r²SCAN on nine mostly stiff crystals without moments, the gap's dE/d ln V was on average 1.0 eV from the measured one and its dE/dP 7 meV per GPa, though a soft crystal's error per GPa can be many times that."}, "notes": ["The slopes leave out spin–orbit coupling, which can change them.", "The remaining notes are on the crystal's structure and ground state.", "The gap in r²SCAN is typically 20 to 30% too narrow, by our tests."], "caution": "Some of these results are doubtful; see the notes after them.", "structure": {"cell": {"a": 6.832, "b": 6.849, "c": 9.959, "alpha": 71.66, "beta": 78.72, "gamma": 65.77}, "sites": [["Ba", "2i", 0.2135, 0.477, 0.1189], ["Ba", "2i", 0.2383, 0.9197, 0.3395], ["Ba", "2i", 0.2445, 0.2623, 0.5363], ["Ba", "2i", 0.2829, 0.0068, 0.9381], ["Hf", "2i", 0.279, 0.6589, 0.7424], ["N", "2i", 0.0369, 0.8267, 0.872], ["N", "2i", 0.1118, 0.6789, 0.5807], ["N", "2i", 0.4449, 0.3484, 0.8731], ["N", "2i", 0.4853, 0.8304, 0.6845]], "relaxed_in": "r²SCAN", "starting_structure": "a guess, made by putting other elements into a known structure and scaling its cell"}, "values": {"gap_slope_with_pressure_meV_per_GPa": null, "gap_slope_with_log_volume_eV": null, "least_direct_gap_slope_with_log_volume_eV": null, "hydrostatic_bulk_modulus_GPa": 55.2}, "ground_state": {"method": "r²SCAN", "program": "dft", "energy_above_hull_meV_per_atom": 17, "band_gap_eV": 1.28, "band_gap_with_spin_orbit_eV": 1.28, "magnetic_order": "none"}, "notes_on_the_results": {"notes": ["With 2% less and more volume (steps of 0.02 in ln V), and the shape and atoms relaxed, the pressure changes by +1.15 and −1.06 GPa, which is a bulk modulus of 55.2 GPa. Each 1% of volume changes a by 0.34%, b by 0.41% and c by 0.19%, and the angles too.", "The r²SCAN gap changes by +45 meV when squeezed and by −24 meV when stretched. Those make no single slope. The squeezed side alone gives a dE/d ln V of −2.27 eV and the stretched side −1.19, and neither counts as a result.", "The least direct gap changes by +45 meV when squeezed and by −24 meV when stretched. Those make no single slope. The squeezed side alone gives a dE/d ln V of −2.27 eV and the stretched side −1.19, and neither counts as a result."]}, "run_times": {"this_property": ["r²SCAN relaxation in a fixed cell, 11 runs (18 atoms, 120 k-points): from 40 s (4 steps) to 2.1 min (6 steps) on 16 vCPUs, summing to 13 min.", "r²SCAN single point with band energies, 3 runs (18 atoms): from 17 s (24 k-points, bands at 82 k-points) to 23 s (36 k-points, bands at 76 k-points) on 16 vCPUs (Intel Xeon), summing to 58 s.", "Together these used 3.6 vCPU-hours."]}}